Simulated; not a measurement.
{"formula": "PaRuAsH", "space_group": "P4/nmm", "property": "Mössbauer parameters", "of": {"nucleus": "99Ru"}, "method": {"name": "r²SCAN", "program": "dft", "known_error": "In our tests its isomer shifts missed 11 measured ones by 0.06 mm/s on average, of a range of 1.9."}, "notes": ["The parameters are for atoms at rest. Velocities are for the γ ray of 89.4 keV. The coupling is eQVzz, for the excited level's tabulated quadrupole moment Q of +231 mb (Stone, IAEA, INDC(NDS)-0833, 2021).", "The isomer shift is against Ru metal, from the density at the nucleus by a straight line that is fitted to the measured shifts of 11 sites. Four of those are complex ions, which we calculated in salts of our own choice. We haven't compared this nucleus's calculated couplings with measured ones.", "Spin–orbit coupling is left out, which can move the gradients at and beside Pa. In our tests it moved some heavy elements' by next to nothing, and Bi's in Bi₂Se₃ by over half.", "The remaining notes are on the crystal's structure and ground state.", "Few compounds of Pa have been made, so a missing competing phase is likelier than usual.", "DFT can miss strong correlation in the 5f bands of protactinium, so the real states at the Fermi level may be quite different."], "structure": {"origin_choice": 2, "cell": {"a": 4.119, "c": 6.863}, "sites": [["Pa", "2c", 0.25, 0.25, 0.3258], ["Ru", "2a", 0.75, 0.25, 0], ["As", "2c", 0.25, 0.25, 0.7896], ["H", "2b", 0.75, 0.25, 0.5]], "relaxed_in": "r²SCAN", "starting_structure": "a calculated one from the Alexandria database"}, "values": {"sites": {"Ru": {"isomer_shift_mm_per_s": -0.49, "quadrupole_coupling_mm_per_s": -0.12, "Vzz_1e21_V_per_m2": -1.53, "asymmetry": 0, "Vzz_axis": "along c"}}}, "ground_state": {"method": "r²SCAN", "program": "dft", "energy_above_hull_meV_per_atom": 0, "magnetic_order": "none"}, "notes_on_the_results": {"notes": ["By Löwdin's projections, Ru's d orbitals hold 7.37 electrons, and dxy + dx²−y² − (dxz + dyz)/2 − dz² is −0.01, with z along the axis of Vzz. These counts move charge from anions to cations, so they compare only between sites with like neighbours, and to about 0.03 electron. A positive imbalance makes Vzz more positive, but uneven p orbitals, which aren't counted, often outweigh it."]}, "run_times": {"this_property": ["r²SCAN single point with electric field gradients (8 atoms, 3,200 k-points): 32 s on 16 vCPUs (Intel Xeon).", "r²SCAN single point with electric field gradients (8 atoms, 1,536 k-points): 68 s on 4 vCPUs (Intel Xeon).", "r²SCAN single point (8 atoms, 720 k-points): 56 s on 4 vCPUs (Intel Xeon).", "Together these used 17 vCPU-minutes."]}}